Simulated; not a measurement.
{"formula": "K2La2USe6", "space_group": "C2/m", "property": "electric field gradients and quadrupole couplings", "method": {"name": "r²SCAN+rVV10", "program": "dft", "known_error": "In our tests on 74 crystals, none a known magnet or with a U, 83 quadrupole couplings lay typically 10% from the measured ones, but small ones can be far off, and in four salts with nearly degenerate d orbitals Fe's Mössbauer splittings were mostly 1.6 to 3 times too large."}, "notes": ["The gradients are for atoms at rest. Vzz is the tensor's principal value of largest size. A coupling is the size of eQVzz/h, for the isotope's tabulated quadrupole moment Q (Stone, IAEA, INDC(NDS)-0833, 2021). A site's number counts its element's sites in the structure's order.", "Spin–orbit coupling is left out, which can move the gradients at and beside U. In our tests it moved some heavy elements' by next to nothing, and Bi's in Bi₂Se₃ by over half.", "The remaining notes are on the crystal's structure and ground state.", "A partly filled 5f shell has several states in r²SCAN, and a calculation can end in one that is up to 0.1 eV per atom above the lowest, with another gap and another ranking of the magnetic orders.", "The ground state's moments on uranium are the spins alone, without the orbital moments that spin–orbit coupling brings. The real moments on uranium, and their order, may be quite different, or they may vanish.", "r²SCAN puts the filled 5f levels of uranium too high and the empty ones too low, so the real gap may be much wider than r²SCAN's.", "With spin–orbit coupling a gap in r²SCAN+rVV10 is usually too narrow, so it needn't be nearer the real one than the gap without.", "r²SCAN+rVV10 can choose the wrong magnetic order, or give one to a crystal that really has none."], "caution": "Some of these results are doubtful; see the notes after them.", "structure": {"cell": {"a": 7.546, "b": 12.969, "c": 7.988, "beta": 108.56}, "sites": [["K", "4g", 0, 0.1705, 0], ["La", "4h", 0, 0.3341, 0.5], ["U", "2c", 0, 0, 0.5], ["Se", "4i", 0.2437, 0, 0.2925], ["Se", "8j", 0.2287, 0.1603, 0.708]], "relaxed_in": "r²SCAN+rVV10", "starting_structure": "a calculated one from the Alexandria database"}, "values": {"sites": {"K": {"Vzz_1e21_V_per_m2": -0.96, "asymmetry": 0.1, "isotope": "39K", "quadrupole_coupling_size_MHz": 1.41, "highest_NQR_line_MHz": 0.704}, "La": {"Vzz_1e21_V_per_m2": 5.67, "asymmetry": 0.05, "Vzz_axis": "at 62° to its shortest bond (to Se)", "isotope": "139La", "quadrupole_coupling_size_MHz": 28.3, "highest_NQR_line_MHz": 6.06}, "U": {"Vzz_1e21_V_per_m2": null}, "Se1": {"Vzz_1e21_V_per_m2": -0.91, "asymmetry": 0.66}, "Se2": {"Vzz_1e21_V_per_m2": 1.85, "asymmetry": 0.84}}}, "ground_state": {"method": "r²SCAN+rVV10", "program": "dft", "energy_above_hull_meV_per_atom": 49, "magnetic_order": "antiferromagnetic", "kind_of_order_is_decided_in_this_method": false}, "notes_on_the_results": {"notes": ["In 10²¹ V/m², Vzz comes out as +7.01 (asymmetry 0.70) at U. That isn't given as a value, since the f shell may be partly filled, and this calculation can't be relied on for which of its orbitals are filled.", "The gradients are those of the magnetic state, whose order, uneven filling of the orbitals or slight distortion can give a site a gradient or an asymmetry that the structure's symmetry forbids. Where it makes a site's atoms differ, the largest is given. Vzz runs from −1.48 to +1.85 at Se2. An NQR line leaves out the hyperfine field of that order, which would split it.", "Where the asymmetry is near 1, Vzz's sign and axis say little.", "The remaining notes are on the crystal's structure and ground state.", "The magnetic order is undecided, since the lowest states are too close to rank with confidence.", "The gap depends on the order: in r²SCAN+rVV10 and on the same k-points, another state, with a net moment of 2.0 μB per formula unit, has a gap that is 0.09 eV narrower.", "In its magnetic order, a distortion strains the crystal by up to 0.2%, which is averaged out in the structure that is given.", "The ground state's band edges weren't searched for again with spin–orbit coupling, so its gap with that may be too wide."]}, "run_times": {"this_property": ["r²SCAN+rVV10 single point with electric field gradients (22 atoms, 64 k-points, spin-polarised): 20 min on 16 vCPUs (Intel Xeon)."]}}